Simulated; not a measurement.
{"material": "Au₅Sn with Ni on 4 of 20 Au sites", "family": "alloyed compounds of solder joints and wire bonds", "design": {"compound": "Au5Sn", "pad_additive": "Ni", "pad_percent": 20, "solder_additive": "none", "solder_percent": 40}, "formula": "Au4NiSn", "started_from": "a measured structure of the plain compound (Osada et al., Transactions of the Japan Institute of Metals, 1974; Crystallography Open Database 1510571)", "space_group_of_that_start": "R32", "method": "r²SCAN, at 0 K, with the cell and atoms relaxed and without spin–orbit coupling", "check_against_measurements": {"summary": "For plain compounds the change of volume passed its check against diffraction, where differences between two missed by 1.6 percentage points (root mean square, 106 crystals), or 2.1 for those of Fe and Co (19). So did an additive's effect on it in alloys without Fe or Co, missing by 0.8 in 10 series. The heat was compared with calorimetry on 52 crystals, and on 11 additions, whose effects it missed by 3.7 kJ for each mole of atoms, against a bar of 2.5, and the energy above rivals is unchecked.", "properties": {"change of volume": {"bar": "missed, with an error in an additive's effect of 1.01 percentage points in alloys with Fe or Co, the only ones that missed, against a bar of 1 and 1.7 for predicting no change", "least_change_taken_as_resolved": "2.2 percentage points"}, "heat of reaction": {"bar": "missed, with an error in a change of 11 kJ for each mole of atoms, against a bar of 8 and 27 for predicting no change", "least_change_taken_as_resolved": "11.1 kJ/mol of atoms"}}}, "warnings": "The compound is in the lowest of the ordered structures that were tried, which isn't always the one that is known, and it may form only when hot or under pressure. Most measured compounds of Cu, Ni, Fe and Co give out more heat than is calculated, so a positive heat needn't mean that one doesn't form. The rivals are the elements and a list of binary compounds, calculated in the same way, with no solid solutions or ternary compounds. Phonons aren't tested.", "volume_change_on_forming_from_the_solid_elements_percent": -4.61, "heat_of_formation_kJ_per_mole_of_atoms": -0.06, "energy_above_its_rivals_kJ_per_mole_of_atoms": 9.13, "rivals_lowest_mixture_by_shares_of_the_atoms": {"Au": 0.611, "AuSn": 0.111, "Ni3Sn2": 0.278}, "largest_move_of_an_atom_on_relaxing_angstrom": 0.86, "largest_strain_of_the_cells_shape_percent": 2.2, "passes_the_test_of_stability": false, "test_of_stability": "On relaxing, no atom moves by over 0.6 Å and the cell's shape strains by at most 12%. The crystal also lies at most 5 kJ for each mole of atoms above its rivals, or, if the compound without additives already lies above its own rivals, at most 5 kJ more than that.", "volume_cubic_angstrom_per_atom": 17.208, "density_g_per_cm3": 15.524, "structure_before_relaxing": {"cell_angstrom": [[7.4878, 0.0, 0.0], [0.7228, 7.4528, 0.0], [3.3825, 3.0703, 7.4239]], "symbols": ["Au", "Au", "Au", "Au", "Au", "Sn", "Au", "Ni", "Au", "Au", "Au", "Sn", "Au", "Au", "Au", "Ni", "Ni", "Sn", "Ni", "Au", "Au", "Au", "Au", "Sn"], "fractional_positions": [[0.25395, 0.25395, 0.8307], [0.24605, 0.24605, 0.1693], [0.58685, 0.41315, 0.5], [0.33157, 0.66842, 0.66315], [0.58157, 0.41842, 0.83685], [0.75, 0.75, 0.5], [0.75395, 0.75395, 0.8307], [0.74605, 0.74605, 0.1693], [0.08685, 0.91315, 0.5], [0.83157, 0.16842, 0.66315], [0.08158, 0.91842, 0.83685], [0.25, 0.25, 0.5], [0.50395, 0.00395, 0.3307], [0.49605, 0.99605, 0.6693], [0.83685, 0.16315, -0.0], [0.58157, 0.41842, 0.16315], [0.83157, 0.16842, 0.33685], [0.0, 0.5, -0.0], [0.00395, 0.50395, 0.3307], [0.99605, 0.49605, 0.6693], [0.33685, 0.66315, -0.0], [0.08158, 0.91842, 0.16315], [0.33158, 0.66842, 0.33685], [0.5, -0.0, -0.0]]}, "structure_after_relaxing": {"cell_angstrom": [[7.4304, 0.1269, 0.0192], [0.8442, 7.5338, -0.0586], [3.4273, 3.0955, 7.3761]], "symbols": ["Au", "Au", "Au", "Au", "Au", "Sn", "Au", "Ni", "Au", "Au", "Au", "Sn", "Au", "Au", "Au", "Ni", "Ni", "Sn", "Ni", "Au", "Au", "Au", "Au", "Sn"], "fractional_positions": [[0.27508, 0.25237, 0.80965], [0.21732, 0.24591, 0.17181], [0.61447, 0.4207, 0.45297], [0.33288, 0.66242, 0.66249], [0.5826, 0.41976, 0.83576], [0.76155, 0.74142, 0.47859], [0.75652, 0.72355, 0.87169], [0.75232, 0.78485, 0.16446], [0.08129, 0.90759, 0.5006], [0.84303, 0.18447, 0.63241], [0.07883, 0.93501, 0.82441], [0.25673, 0.27201, 0.48026], [0.50518, 0.01952, 0.33204], [0.52367, 0.96717, 0.67605], [0.84023, 0.18722, 0.01229], [0.54622, 0.41121, 0.16269], [0.82839, 0.12191, 0.35085], [-0.08785, 0.47725, 0.10741], [0.01689, 0.51899, 0.33917], [0.99855, 0.50022, 0.66837], [0.30513, 0.6474, 0.00544], [0.08875, 0.91456, 0.15423], [0.35729, 0.67708, 0.31034], [0.52493, 0.00743, -0.00404]]}, "additives_sites": "One ordered arrangement, the lowest that the learned potential PET-MAD found on relaxing candidates. It also gave the starting volume.", "unused_percentage": "Where the design's additive is \"none\", nothing is added, and the percentage beside it has no effect.", "run_times": ["search of arrangements with the learned potential PET-MAD (24 atoms): 87 s on 16 vCPUs (AMD EPYC).", "r²SCAN relaxation of the cell (24 atoms): 5,258 s on 16 vCPUs (Intel Xeon).", "r²SCAN relaxation of the cell (24 atoms): 4,616 s on 60 vCPUs (Intel Xeon).", "r²SCAN bands in the DFT code (24 atoms): 155 s on 60 vCPUs (Intel Xeon)."]}